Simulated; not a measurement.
{"formula": "NiGe2", "space_group": "C2/m", "property": "orbital make-up of the electronic states", "method": {"name": "r²SCAN, with Löwdin's projections of the states", "program": "our DFT code", "known_error": "In our tests on 61 crystals, our DFT code and VASP agreed within 0.05 eV on a centre and 1 point on a share nine times in ten, but another choice of orbitals often changes a share by 10 to 60% of itself, and typically moves a centre by 0.1 eV, or by 0.3 for an early metal's d and 0.7 for a metal's p."}, "notes": ["Our DFT code projects the states on free atoms' orbitals, made orthogonal by Löwdin's method, and our own script averages over energy, so counts and shares are approximate.", "A shell's centre is the mean energy of the middle 80% of its filled states, over all its element's atoms, and its marks are the means around their 10% and 90% points. Its count includes its share of the bonds, so a formally empty shell has one too.", "Energies are from the Fermi level, and states are counted down to −12 eV, or −17 for Ge 4s and Ge 4p. A shell may have gaps between its marks, so its centre is a mean and needn't be a level. Weight in a distant band can pull a mark far out, and the centre too.", "Densities of states are of both spins, and are converged to about 5%, except beside narrow peaks and in dips. Those at the Fermi level are averaged over about 0.1 eV, so beside a steep edge they take in its tail.", "The rest of the states lies in shells that aren't named, such as most elements' outer s, or in no orbital, as between the atoms. Most metals' empty p shells aren't projected on, so their neighbours' counts and shares take in part of that weight."], "caution": "The crystal's structure or ground state is in some doubt; see the notes after the results.", "values": {"filled_shells": {"Ni 3d": {"electrons_per_atom": 8.9, "centre_eV": -2.69, "lower_mark_eV": -4.2, "upper_mark_eV": -1.4}, "Ge 4s": {"electrons_per_atom": 1.5, "centre_eV": -8.71, "lower_mark_eV": -12.3, "upper_mark_eV": -2.8}, "Ge 4p": {"electrons_per_atom": 2.6, "centre_eV": -4.48, "lower_mark_eV": -10.0, "upper_mark_eV": -1.2}}, "states_at_the_fermi_level_per_eV_per_atom": 0.3, "mean_states_per_eV_per_atom_in_ranges_from_the_fermi_level": {"−1.5 to 0 eV": 0.42, "−0.3 to 0 eV": 0.26, "0 to 0.3 eV": 0.37, "0 to 1.5 eV": 0.4}, "shares_at_the_fermi_level_percent": {"Ni 3d": 40, "Ge 4p": 39, "Ge 4s": 17, "the rest": 3}, "states_at_the_fermi_level_per_eV_per_atom_of_its_element": {"Ni 3d": 0.37, "Ge 4s": 0.078, "Ge 4p": 0.18}}, "structure": {"cell": {"a": 8.309, "b": 3.66, "c": 6.964, "beta": 121.78}, "sites": [["Ni", "4i", 0.1538, 0, 0.1923], ["Ge", "4i", 0.171, 0, 0.5603], ["Ge", "4i", 0.4057, 0, 0.1047]], "relaxed_in": "r²SCAN", "starting_structure": "a calculated one from the Alexandria database"}, "ground_state": {"method": "r²SCAN", "program": "our DFT code", "energy_above_hull_meV_per_atom": 150, "magnetic_order": "none"}, "notes_on_the_results": {"notes": ["Within 1.5 eV of the Fermi level the density of states, per eV and atom and averaged over about 0.1 eV, is highest (0.68) at the lower end of that range. Within 1.5 eV of the Fermi level it is lowest (0.24) at −0.30 eV.", "The remaining notes are on the crystal's structure and ground state.", "Another structure of this formula, one built by analogy with a form of NiSi₂, in space group Fm-3m, lies 87 meV per atom below the crystal.", "Another structure of this formula, one from the Materials Project in space group Cmce, lies 61 meV per atom below the crystal."]}, "run_times": {"this_property": ["Our DFT code, r²SCAN single point with density of states (6 atoms, 11×11×11 k-mesh, 20×20×20 k-mesh for the density of states): 69 s on 16 vCPUs (Intel Xeon)."]}}